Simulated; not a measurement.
{"formula": "YPd2Sn", "space_group": "P6_3/mmc", "property": "plasma frequency and Fermi velocity", "method": {"name": "r²SCAN", "program": "The DFT code and BoltzTraP2 26.3.1", "known_error": "In our tests on 28 metals, its plasma frequencies missed the measured ones by 13% in the median and were mostly too high, most of all in the magnets Fe and FeSn, at 1.7 and 2.6 times the measured."}, "notes": ["BoltzTraP2 interpolated the bands from 264 irreducible k-points. The sums over the Fermi surface are at 300 K, without spin–orbit coupling. The plasma frequency is Drude's, unscreened. All electrons are taken to have one mean free path λ, which isn't calculated. Correlations that make electrons heavier are left out."], "structure": {"cell": {"a": 4.554, "c": 8.971}, "sites": [["Y", "2c", "1/3", "2/3", 0.25], ["Pd", "4f", "1/3", "2/3", 0.5849], ["Sn", "2a", 0, 0, 0]], "relaxed_in": "r²SCAN", "starting_structure": "a calculated one from the Alexandria database"}, "values": {"plasma_frequency_eV": 5.02, "rms_fermi_velocity_1e5_m_per_s": 6.56, "resistivity_times_mean_free_path_1e-16_ohm_m2": 13.5, "lowest_plasma_frequency_eV": 3.61, "highest_plasma_frequency_eV": 5.59, "resistivity_times_mean_free_path_along_best_axis_1e-16_ohm_m2": 11.3, "resistivity_times_mean_free_path_along_worst_axis_1e-16_ohm_m2": 21.7}, "ground_state": {"method": "r²SCAN", "program": "dft", "energy_above_hull_meV_per_atom": 0, "magnetic_order": "none"}, "notes_on_the_results": {"notes": ["The plasma frequency is 5.59 eV in the ab plane and 3.61 along c, with a root mean square of 5.02. On their own k-mesh, these sums have 0.45 states per eV and atom at the Fermi level.", "The resistivity times λ is 11.3 × 10⁻¹⁶ Ω m² in the ab plane and 21.7 along c, with a harmonic mean of 13.5."]}, "run_times": {"this_property": ["r²SCAN single point with band energies, 2 runs (8 atoms, 405 k-points): 10 s (bands at 56 k-points) and 20 s (bands at 135 k-points) on 4 vCPUs (AMD EPYC).", "r²SCAN single point with band energies, 3 runs (8 atoms, 405 k-points): from 8 s (bands at 264 k-points) to 12 s (bands at 320 k-points) on 16 vCPUs (AMD EPYC), summing to 31 s.", "BoltzTraP2, band interpolation and Boltzmann transport, 3 runs (8 atoms, 7 bands): from 8 s (56 irreducible k-points) to 10 s (264 irreducible k-points) on 4 vCPUs (AMD EPYC), summing to 26 s.", "Together these used 12 vCPU-minutes."]}}